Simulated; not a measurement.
{"formula": "SrTa2O6", "space_group": "Pnma", "property": "the gap's shift by zero-point motion and by warming, and its slope", "method": {"name": "the gap with temperature, starting from the crystal as relaxed in r²SCAN", "program": "VASP 6.6.1; our DFT code; the learned potential PET-OMAD; the learned potential PET-MAD", "settings": {"functional": "r2SCAN"}, "run_in": "r²SCAN", "in_general": "Second-order perturbation theory (Allen, Heine and Cardona, non-adiabatic) shifts the ground state's band edges by PBEsol's or r²SCAN's harmonic phonons, corrected for long polar waves. Thermal expansion comes from a learned potential, which relaxes the crystal itself, and its effect from the ground state's method. Anharmonicity, spin–orbit coupling and excitons are omitted. PBE's zero-point shifts mostly lie within 25% of measured ones (Miglio and others, 2020), and slopes are usually too gentle. A run that names no functional takes r²SCAN where the tool allows that for the crystal, and otherwise PBEsol. In our tests on 15 crystals, r²SCAN's zero-point shifts were 40% over measured ones at the median. PBEsol's shifts are ABINIT's or Quantum ESPRESSO 7.5's, with our own pseudopotentials. r²SCAN's are VASP's, from displaced supercells. Our scripts join the sums and work out α, the expansion, supercells' force constants and, outside ABINIT, the longest waves."}, "values": {"zero-point_shift_of_the_gap_with_r²SCAN's_phonons_in_meV": null, "shift_of_the_gap_at_300_K_from_the_static_crystal's_with_r²SCAN's_phonons_in_meV": null, "change_of_the_gap_with_temperature_near_300_K_with_r²SCAN's_phonons_in_meV/K": null, "change_of_the_gap_with_temperature_near_300_K_at_a_fixed_lattice_with_r²SCAN's_phonons_in_meV/K": null, "zero-point_shift_of_the_gap_at_a_fixed_lattice_with_r²SCAN's_phonons_in_meV": null, "shift_of_the_gap_at_300_K_at_a_fixed_lattice_with_r²SCAN's_phonons_in_meV": null, "band_gap_at_300_K_with_r²SCAN's_phonons_in_eV": null, "Fröhlich_coupling_α_of_the_more_strongly_coupled_carrier_with_r²SCAN's_phonons": null}, "structure": {"cell": {"a": 11.044, "b": 7.638, "c": 5.625}, "sites": [["Sr", "4c", 0.0394, 0.25, 0.0378], ["Ta", "8d", 0.1426, 0.5043, 0.5354], ["O", "4c", 0.1461, 0.25, 0.4695], ["O", "4c", 0.3702, 0.25, 0.1384], ["O", "8d", 0.0242, 0.5337, 0.2819], ["O", "8d", 0.2134, 0.0489, 0.859]], "relaxed_in": "r²SCAN", "starting_structure": "a measured one from the Crystallography Open Database"}, "notes_on_the_results": {"notes": ["The gap with temperature, by the non-adiabatic theory of Allen, Heine and Cardona in VASP, with r²SCAN's electrons and harmonic phonons in the ground state's own cell: no result. In r²SCAN a phonon branch is imaginary or nearly so between the wave vectors that were calculated. Either the crystal is close to a distortion or the interpolation fails, and harmonic averages can't be trusted. A second run, in a wider supercell, could outlast the 20 hours that a run is given here."]}, "run_times": {"this_calculation": ["Our DFT code, r²SCAN single point (36 atoms, 24 k-points): 22 s on 4 vCPUs (AMD EPYC).", "Our DFT code, r²SCAN single point, 7 runs (36 atoms, 90 k-points): 9 to 15 s each on 16 vCPUs (AMD EPYC), summing to 81 s.", "Our DFT code, r²SCAN DFPT permittivity and Born charges with their ground state (36 atoms, 24 k-points, further k-points of its own for the field's response): 36 s on 16 vCPUs (AMD EPYC).", "The learned potential PET-OMAD, relaxation, and quasi-harmonic phonons in supercells (36-atom unit cell): 5.5 min on 16 vCPUs (AMD EPYC).", "Our DFT code, r²SCAN single point with band energies, 7 runs (36 atoms, bands at 52 k-points): from 14 s (24 k-points) to 27 s (16 k-points) on 16 vCPUs (AMD EPYC), summing to 2.2 min.", "The learned potential PET-MAD, relaxation, and quasi-harmonic phonons in supercells (36-atom unit cell): 7.0 min on 16 vCPUs (AMD EPYC)."]}}